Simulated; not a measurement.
{"material": "amorphous Hf₂Y₂O₇ on Ga₂AsSb", "family": "amorphous insulators on silicon, germanium and other cubic channels", "design": {"channel": "Ga2AsSb", "host": "Y", "guest": "Hf", "share": 0.5, "nitrogen": 0}, "what": "one periodic stack of amorphous Hf₂Y₂O₇ and Ga₂AsSb(001), with two interfaces", "formula": "Ga48Hf24Y24As20O96Sb20", "method": "A stack is periodic, with two abrupt interfaces on Ga₂AsSb(001), and has no native oxide, interlayer, hydrogen or fixed charge. Both of the channel's faces end in Ga. The insulator has just enough extra anions to take the electrons of the faces' cut bonds. The channel is an unstrained, ordered cell of eight atoms, and not a random alloy. The insulator was melted and quenched between the faces by the learned potential PET-MAD, with every mass set to 25 u, under restraints that keep the channel whole, its back bonds free of anions, the anions apart and the film unpolarised. Then r²SCAN relaxed it for up to about eight steps at one k-point, with the channel's inner planes held, and lined up the two sides by the potentials at their atoms. The insulator's edges are medians over 6 cells of the glass alone, which PET-MAD quenched and r²SCAN relaxed. They are from PBE0 with 1/ε∞ of exact exchange, in one snapshot of PET-MAD's zero-point and 300 K vibrations. The channel's edges are HSE06's at r²SCAN's lattice, with the valence edge raised as spin–orbit coupling raises r²SCAN's. The code is our DFT code, but for the channel's lattice and spin–orbit shift and the glass's ε∞, which are VASP's.", "check_against_measurements": {"summary": "This method failed its check, against internal photoemission from one group on 12 channels and photoemission from seven groups on silicon. Between channels, a change in the insulator's conduction edge over the channel's valence edge was 0.68 eV off (root mean square), where 0.5 was allowed and predicting no change gives 0.70. A change of insulator was 0.69 eV off for electrons, against 0.64, and 0.87 for holes, against 0.92. Without silica, both were about twice as far off as predicting no change. Against internal photoemission, the conduction edges of insulators other than silica lay 0.5 eV too low on silicon, on average, and 0.5 eV too high on germanium. Barriers for holes were 0.7 eV too high on average, and Al₂O₃'s and HfO₂'s on silicon 0.9 to 2.3 eV too high. Nine of the alloy channels weren't compared, SiGe among them. The channel's gap, which the barrier for electrons subtracts, is unchecked, as are the density, the permittivity and the bonds.", "properties": {}}, "caveats": ["The potential feels no long-range field, and it sets where the ions near the interface end up, and so the interface's dipole. Melting eight pairs again in r²SCAN moved their mean barriers by up to 0.7 eV, and the standard errors leave that out.", "A stack has a gap if r²SCAN gives it over 0.3 eV at its one k-point. The others are averaged in, and the mean is unsound if they are the majority.", "By our own rule, a cell is partly crystallised if its cations' strongest Bragg peak is over half a perfect crystal's. Glassy ones have 0.15 to 0.4 of it, and some lie between.", "The hybrid's gaps of these glasses can miss those of real films by about 2 eV either way. Silica's is 9.9 eV against a measured 8.9 (Afanas'ev and Stesmans, 2000)."], "this_stack": {"electron_barrier_ev": 1.769, "hole_barrier_ev": 4.011, "r2scan_gap_at_one_k_point_ev": 1.308}, "mean_of_all_stacks": {"electron_barrier_ev": 2.508, "hole_barrier_ev": 3.271, "percent_with_a_gap": 100.0}, "partly_crystallised": false, "strongest_bragg_peak_of_the_cations": 0.276, "mean_atom_of_the_channel_faces": {"bonds_to_insulator_anions": 1.938, "bonds_to_insulator_cations": 0.0, "bonds_along_the_face": 0.0, "share_with_under_four_bonds": 0.062}, "largest_force_left_ev_angstrom": 0.068, "quench_ps": 13.8, "structure_from_learned_potential": {"lattice_angstrom": [[11.814, 0.0, 0.0], [0.0, 11.814, 0.0], [0.0, 0.0, 33.33]], "sites_fractional": [["Ga", 0.9738, 0.9579, 0.4441], ["Ga", 0.2607, 0.2926, 0.4498], ["Ga", 0.0257, 0.5044, 0.4457], ["Ga", 0.2247, 0.72, 0.4407], ["Ga", 0.5069, 0.0081, 0.4435], ["Ga", 0.7252, 0.2262, 0.4544], ["Ga", 0.4815, 0.4608, 0.4475], ["Ga", 0.7729, 0.7905, 0.429], ["As", 0.126, 0.3761, 0.3992], ["Sb", 0.3611, 0.13, 0.4034], ["As", 0.1185, 0.8637, 0.4001], ["Sb", 0.3838, 0.617, 0.4001], ["As", 0.6211, 0.3604, 0.4028], ["Sb", 0.8755, 0.1269, 0.405], ["As", 0.6156, 0.8814, 0.3963], ["Sb", 0.8729, 0.6129, 0.4008], ["Ga", 0.0074, 0.2477, 0.3567], ["Ga", 0.2369, 0.9986, 0.3569], ["Ga", 0.0049, 0.7426, 0.3547], ["Ga", 0.2426, 0.5011, 0.3551], ["Ga", 0.505, 0.2434, 0.3567], ["Ga", 0.7439, 0.0084, 0.3555], ["Ga", 0.5067, 0.7461, 0.3542], ["Ga", 0.7316, 0.491, 0.3569], ["As", 0.125, 0.125, 0.3101], ["Sb", 0.375, 0.375, 0.3101], ["As", 0.125, 0.625, 0.3101], ["Sb", 0.375, 0.875, 0.3101], ["As", 0.625, 0.125, 0.3101], ["Sb", 0.875, 0.375, 0.3101], ["As", 0.625, 0.625, 0.3101], ["Sb", 0.875, 0.875, 0.3101], ["Ga", 0.0087, 0.0, 0.2658], ["Ga", 0.2413, 0.25, 0.2658], ["Ga", 0.0087, 0.5, 0.2658], ["Ga", 0.2413, 0.75, 0.2658], ["Ga", 0.5087, 0.0, 0.2658], ["Ga", 0.7413, 0.25, 0.2658], ["Ga", 0.5087, 0.5, 0.2658], ["Ga", 0.7413, 0.75, 0.2658], ["As", 0.125, 0.375, 0.2215], ["Sb", 0.375, 0.125, 0.2215], ["As", 0.125, 0.875, 0.2215], ["Sb", 0.375, 0.625, 0.2215], ["As", 0.625, 0.375, 0.2215], ["Sb", 0.875, 0.125, 0.2215], ["As", 0.625, 0.875, 0.2215], ["Sb", 0.875, 0.625, 0.2215], ["Ga", 0.0087, 0.25, 0.1772], ["Ga", 0.2413, 0.0, 0.1772], ["Ga", 0.0087, 0.75, 0.1772], ["Ga", 0.2413, 0.5, 0.1772], ["Ga", 0.5087, 0.25, 0.1772], ["Ga", 0.7413, 0.0, 0.1772], ["Ga", 0.5087, 0.75, 0.1772], ["Ga", 0.7413, 0.5, 0.1772], ["As", 0.125, 0.125, 0.1329], ["Sb", 0.375, 0.375, 0.1329], ["As", 0.125, 0.625, 0.1329], ["Sb", 0.375, 0.875, 0.1329], ["As", 0.625, 0.125, 0.1329], ["Sb", 0.875, 0.375, 0.1329], ["As", 0.625, 0.625, 0.1329], ["Sb", 0.875, 0.875, 0.1329], ["Ga", 0.0102, 0.0041, 0.0873], ["Ga", 0.2429, 0.2444, 0.0865], ["Ga", 0.0081, 0.5023, 0.0866], ["Ga", 0.2369, 0.7525, 0.0881], ["Ga", 0.5086, 0.0023, 0.0875], ["Ga", 0.7413, 0.2481, 0.0884], ["Ga", 0.5102, 0.5037, 0.0866], ["Ga", 0.7411, 0.7436, 0.0884], ["As", 0.1184, 0.3653, 0.0432], ["Sb", 0.3768, 0.1205, 0.0388], ["As", 0.1247, 0.8786, 0.0428], ["Sb", 0.3727, 0.6338, 0.0426], ["As", 0.6352, 0.3779, 0.0436], ["Sb", 0.8688, 0.1215, 0.0425], ["As", 0.6161, 0.8635, 0.046], ["Sb", 0.8828, 0.6363, 0.0409], ["Ga", 0.985, 0.259, 0.9952], ["Ga", 0.2623, 0.9679, 0.9954], ["Ga", 0.9855, 0.7944, 0.9939], ["Ga", 0.2562, 0.4789, 0.0062], ["Ga", 0.4946, 0.2791, 0.0016], ["Ga", 0.7563, 0.9566, 0.0047], ["Ga", 0.4783, 0.7765, 0.9945], ["Ga", 0.7825, 0.4765, 0.0006], ["Y", 0.1357, 0.6176, 0.9149], ["O", 0.2404, 0.4966, 0.9506], ["O", 0.0458, 0.4672, 0.799], ["O", 0.4905, 0.0454, 0.5797], ["O", 0.8927, 0.3761, 0.9786], ["Y", 0.8697, 0.0055, 0.5791], ["O", 0.3743, 0.8768, 0.9701], ["O", 0.4125, 0.302, 0.6515], ["Hf", 0.0451, 0.6228, 0.7702], ["O", 0.0646, 0.2305, 0.8587], ["Hf", 0.0479, 0.8609, 0.8301], ["O", 0.7783, 0.2283, 0.9094], ["Hf", 0.4008, 0.4284, 0.8374], ["O", 0.4692, 0.4518, 0.8949], ["O", 0.1038, 0.5114, 0.7246], ["O", 0.0569, 0.7228, 0.9539], ["O", 0.6389, 0.2051, 0.6441], ["O", 0.0437, 0.1859, 0.7652], ["O", 0.2046, 0.2555, 0.6076], ["O", 0.4437, 0.8814, 0.7286], ["Hf", 0.5651, 0.4508, 0.5467], ["Y", 0.3061, 0.9007, 0.9043], ["Hf", 0.1358, 0.0949, 0.5222], ["Y", 0.6107, 0.2923, 0.8928], ["O", 0.5125, 0.8974, 0.6534], ["O", 0.1355, 0.6036, 0.4648], ["O", 0.2978, 0.7145, 0.8927], ["O", 0.7598, 0.919, 0.628], ["O", 0.9605, 0.4377, 0.4895], ["O", 0.005, 0.1741, 0.9471], ["O", 0.0979, 0.7034, 0.853], ["O", 0.5014, 0.2713, 0.9454], ["O", 0.9505, 0.7515, 0.796], ["O", 0.2568, 0.5539, 0.6333], ["O", 0.0311, 0.4661, 0.89], ["Y", 0.7581, 0.3113, 0.6017], ["O", 0.9065, 0.9628, 0.807], ["O", 0.6667, 0.1761, 0.7243], ["Hf", 0.4267, 0.0909, 0.8452], ["O", 0.409, 0.5237, 0.5527], ["Y", 0.3664, 0.8627, 0.5323], ["O", 0.8579, 0.8692, 0.4626], ["O", 0.5796, 0.4388, 0.697], ["O", 0.3592, 0.0683, 0.7885], ["O", 0.2989, 0.7442, 0.4889], ["O", 0.2294, 0.9568, 0.7196], ["Hf", 0.2705, 0.9029, 0.7761], ["O", 0.2387, 0.2386, 0.9403], ["O", 0.9108, 0.6302, 0.7341], ["O", 0.7801, 0.4463, 0.65], ["O", 0.9851, 0.8697, 0.6084], ["Y", 0.6166, 0.8807, 0.9139], ["O", 0.0403, 0.1009, 0.5721], ["O", 0.5723, 0.4875, 0.4905], ["O", 0.7555, 0.4555, 0.557], ["O", 0.6897, 0.0058, 0.9575], ["O", 0.711, 0.3669, 0.7718], ["Y", 0.5643, 0.7394, 0.8123], ["O", 0.6302, 0.7341, 0.8721], ["O", 0.0409, 0.0003, 0.4911], ["O", 0.6052, 0.1225, 0.4581], ["O", 0.2625, 0.531, 0.8281], ["Hf", 0.8796, 0.7985, 0.6514], ["O", 0.2129, 0.3103, 0.7978], ["O", 0.3458, 0.4097, 0.4703], ["O", 0.5629, 0.7337, 0.9512], ["Y", 0.7562, 0.0702, 0.6743], ["O", 0.4463, 0.1698, 0.7215], ["Y", 0.1512, 0.9754, 0.6125], ["Hf", 0.6464, 0.5543, 0.6568], ["Hf", 0.9274, 0.4643, 0.5449], ["O", 0.5789, 0.5311, 0.6045], ["O", 0.2312, 0.2995, 0.7194], ["Hf", 0.3343, 0.2414, 0.7615], ["O", 0.3139, 0.0495, 0.6401], ["O", 0.3802, 0.3865, 0.994], ["O", 0.8573, 0.1522, 0.62], ["Hf", 0.0902, 0.3558, 0.7519], ["Y", 0.9392, 0.4981, 0.6849], ["O", 0.2236, 0.8801, 0.839], ["Y", 0.1289, 0.6683, 0.6106], ["Y", 0.5522, 0.035, 0.7503], ["O", 0.1085, 0.9786, 0.7867], ["O", 0.5083, 0.5553, 0.8188], ["O", 0.464, 0.2541, 0.8505], ["O", 0.8831, 0.9021, 0.976], ["Y", 0.8188, 0.7928, 0.7524], ["O", 0.2814, 0.0825, 0.8752], ["O", 0.1778, 0.7447, 0.7764], ["O", 0.7299, 0.7085, 0.6702], ["O", 0.6782, 0.9244, 0.7148], ["Hf", 0.0056, 0.1111, 0.8177], ["Hf", 0.5473, 0.2723, 0.6868], ["O", 0.5888, 0.0757, 0.8135], ["O", 0.7389, 0.5179, 0.9502], ["Y", 0.4116, 0.6388, 0.6054], ["Hf", 0.0351, 0.2282, 0.6201], ["Hf", 0.1263, 0.3912, 0.848], ["O", 0.9667, 0.6536, 0.6461], ["O", 0.0332, 0.0054, 0.8695], ["Hf", 0.5768, 0.7896, 0.6998], ["O", 0.7567, 0.9743, 0.8804], ["O", 0.5018, 0.7959, 0.5745], ["Hf", 0.5888, 0.9218, 0.5971], ["Hf", 0.3469, 0.364, 0.933], ["O", 0.2432, 0.9974, 0.5522], ["O", 0.8383, 0.1657, 0.8092], ["O", 0.7045, 0.4399, 0.8787], ["O", 0.4721, 0.9717, 0.4955], ["Y", 0.249, 0.5819, 0.52], ["O", 0.0508, 0.3598, 0.6579], ["O", 0.8773, 0.1164, 0.7171], ["O", 0.9255, 0.3575, 0.7326], ["O", 0.2721, 0.3702, 0.8765], ["Y", 0.3852, 0.1876, 0.6017], ["O", 0.9425, 0.3322, 0.5806], ["O", 0.4363, 0.3669, 0.7771], ["O", 0.1914, 0.9968, 0.9455], ["O", 0.7001, 0.9915, 0.5557], ["O", 0.0619, 0.5626, 0.5596], ["O", 0.9238, 0.8763, 0.7012], ["O", 0.6286, 0.685, 0.749], ["Y", 0.2381, 0.3852, 0.6574], ["Hf", 0.3431, 0.9213, 0.6745], ["O", 0.3906, 0.794, 0.8044], ["Y", 0.6092, 0.5818, 0.9085], ["O", 0.0691, 0.0901, 0.6564], ["Hf", 0.8131, 0.2454, 0.7544], ["Y", 0.8578, 0.4008, 0.9131], ["Hf", 0.7483, 0.0093, 0.8243], ["O", 0.5406, 0.2875, 0.5613], ["Y", 0.5953, 0.12, 0.5246], ["Y", 0.8477, 0.067, 0.9288], ["Y", 0.5875, 0.4848, 0.7628], ["Hf", 0.1448, 0.1323, 0.9114], ["O", 0.5072, 0.6611, 0.6677], ["O", 0.6909, 0.8733, 0.7958], ["O", 0.2381, 0.8271, 0.643], ["O", 0.1994, 0.2227, 0.4941], ["O", 0.2666, 0.7118, 0.5679], ["O", 0.4758, 0.9631, 0.882], ["Hf", 0.2652, 0.7013, 0.8344], ["O", 0.7399, 0.2287, 0.5092], ["Y", 0.0422, 0.0335, 0.7188]]}, "structure_after_r2scan": {"lattice_angstrom": [[11.814, 0.0, 0.0], [0.0, 11.814, 0.0], [0.0, 0.0, 33.33]], "sites_fractional": [["Ga", 0.9787, 0.9592, 0.4436], ["Ga", 0.2655, 0.2956, 0.4489], ["Ga", 0.0314, 0.5079, 0.4449], ["Ga", 0.2284, 0.724, 0.44], ["Ga", 0.5127, 0.0115, 0.4433], ["Ga", 0.731, 0.2284, 0.4542], ["Ga", 0.485, 0.4637, 0.4463], ["Ga", 0.7767, 0.7929, 0.4296], ["As", 0.13, 0.3785, 0.3988], ["Sb", 0.3633, 0.13, 0.4036], ["As", 0.1195, 0.8636, 0.3995], ["Sb", 0.3868, 0.6209, 0.4], ["As", 0.6234, 0.3603, 0.4028], ["Sb", 0.8803, 0.1284, 0.4052], ["As", 0.62, 0.8835, 0.3964], ["Sb", 0.8733, 0.6135, 0.4017], ["Ga", 0.01, 0.2497, 0.3564], ["Ga", 0.2376, 0.9996, 0.3566], ["Ga", 0.0041, 0.7418, 0.3546], ["Ga", 0.2459, 0.5039, 0.3549], ["Ga", 0.5061, 0.2436, 0.3564], ["Ga", 0.7471, 0.0111, 0.3555], ["Ga", 0.5096, 0.7485, 0.3538], ["Ga", 0.7324, 0.492, 0.3568], ["As", 0.125, 0.125, 0.3101], ["Sb", 0.375, 0.375, 0.3101], ["As", 0.125, 0.625, 0.3101], ["Sb", 0.375, 0.875, 0.3101], ["As", 0.625, 0.125, 0.3101], ["Sb", 0.875, 0.375, 0.3101], ["As", 0.625, 0.625, 0.3101], ["Sb", 0.875, 0.875, 0.3101], ["Ga", 0.0087, 0.0, 0.2658], ["Ga", 0.2413, 0.25, 0.2658], ["Ga", 0.0087, 0.5, 0.2658], ["Ga", 0.2413, 0.75, 0.2658], ["Ga", 0.5087, 0.0, 0.2658], ["Ga", 0.7413, 0.25, 0.2658], ["Ga", 0.5087, 0.5, 0.2658], ["Ga", 0.7413, 0.75, 0.2658], ["As", 0.125, 0.375, 0.2215], ["Sb", 0.375, 0.125, 0.2215], ["As", 0.125, 0.875, 0.2215], ["Sb", 0.375, 0.625, 0.2215], ["As", 0.625, 0.375, 0.2215], ["Sb", 0.875, 0.125, 0.2215], ["As", 0.625, 0.875, 0.2215], ["Sb", 0.875, 0.625, 0.2215], ["Ga", 0.0087, 0.25, 0.1772], ["Ga", 0.2413, 0.0, 0.1772], ["Ga", 0.0087, 0.75, 0.1772], ["Ga", 0.2413, 0.5, 0.1772], ["Ga", 0.5087, 0.25, 0.1772], ["Ga", 0.7413, 0.0, 0.1772], ["Ga", 0.5087, 0.75, 0.1772], ["Ga", 0.7413, 0.5, 0.1772], ["As", 0.125, 0.125, 0.1329], ["Sb", 0.375, 0.375, 0.1329], ["As", 0.125, 0.625, 0.1329], ["Sb", 0.375, 0.875, 0.1329], ["As", 0.625, 0.125, 0.1329], ["Sb", 0.875, 0.375, 0.1329], ["As", 0.625, 0.625, 0.1329], ["Sb", 0.875, 0.875, 0.1329], ["Ga", 0.0097, 0.0049, 0.0878], ["Ga", 0.2425, 0.2448, 0.0865], ["Ga", 0.0071, 0.5042, 0.0867], ["Ga", 0.237, 0.753, 0.0884], ["Ga", 0.5085, 0.0028, 0.0874], ["Ga", 0.7402, 0.2491, 0.0885], ["Ga", 0.5101, 0.5046, 0.0869], ["Ga", 0.7414, 0.7437, 0.088], ["As", 0.1178, 0.3666, 0.0428], ["Sb", 0.3787, 0.1234, 0.0383], ["As", 0.125, 0.8804, 0.0432], ["Sb", 0.3744, 0.6365, 0.0426], ["As", 0.6355, 0.3801, 0.0432], ["Sb", 0.8685, 0.1226, 0.0426], ["As", 0.6168, 0.8649, 0.0451], ["Sb", 0.8837, 0.6385, 0.0397], ["Ga", 0.9821, 0.2617, 0.9956], ["Ga", 0.2635, 0.97, 0.9963], ["Ga", 0.987, 0.7993, 0.9938], ["Ga", 0.2582, 0.4807, 0.0071], ["Ga", 0.4956, 0.2821, 0.0006], ["Ga", 0.7575, 0.96, 0.004], ["Ga", 0.479, 0.7784, 0.9938], ["Ga", 0.7811, 0.4784, 0.0], ["Y", 0.1361, 0.6206, 0.9157], ["O", 0.2417, 0.5022, 0.9513], ["O", 0.044, 0.4717, 0.7991], ["O", 0.4983, 0.0542, 0.5807], ["O", 0.8901, 0.3776, 0.9779], ["Y", 0.8751, 0.0124, 0.5789], ["O", 0.374, 0.8795, 0.9697], ["O", 0.4175, 0.3105, 0.6529], ["Hf", 0.0398, 0.6289, 0.7705], ["O", 0.0679, 0.2324, 0.8583], ["Hf", 0.0425, 0.8635, 0.8291], ["O", 0.777, 0.2302, 0.9075], ["Hf", 0.398, 0.4374, 0.8364], ["O", 0.4698, 0.459, 0.8932], ["O", 0.1054, 0.5211, 0.7251], ["O", 0.0626, 0.7324, 0.9535], ["O", 0.6418, 0.2152, 0.6453], ["O", 0.0372, 0.1988, 0.7662], ["O", 0.2097, 0.2621, 0.6079], ["O", 0.4521, 0.8882, 0.7282], ["Hf", 0.5714, 0.4597, 0.5459], ["Y", 0.304, 0.9049, 0.9054], ["Hf", 0.1402, 0.1001, 0.5217], ["Y", 0.611, 0.2972, 0.8906], ["O", 0.5176, 0.9053, 0.653], ["O", 0.1414, 0.6067, 0.4641], ["O", 0.298, 0.719, 0.892], ["O", 0.7656, 0.9257, 0.6279], ["O", 0.9699, 0.443, 0.4901], ["O", 0.0039, 0.1792, 0.9464], ["O", 0.0951, 0.7116, 0.8547], ["O", 0.5032, 0.2784, 0.9438], ["O", 0.9402, 0.7478, 0.7994], ["O", 0.2619, 0.5613, 0.6329], ["O", 0.0302, 0.4694, 0.8899], ["Y", 0.7587, 0.3185, 0.5998], ["O", 0.8989, 0.9624, 0.801], ["O", 0.6722, 0.1817, 0.7255], ["Hf", 0.4237, 0.097, 0.8461], ["O", 0.4143, 0.5315, 0.5523], ["Y", 0.3704, 0.8677, 0.5316], ["O", 0.863, 0.8715, 0.4628], ["O", 0.5854, 0.4468, 0.6977], ["O", 0.3576, 0.0736, 0.7895], ["O", 0.3005, 0.7504, 0.4889], ["O", 0.2319, 0.9639, 0.7203], ["Hf", 0.267, 0.9144, 0.7775], ["O", 0.2421, 0.2468, 0.94], ["O", 0.9114, 0.6427, 0.7327], ["O", 0.7842, 0.4545, 0.649], ["O", 0.9911, 0.8797, 0.6096], ["Y", 0.6152, 0.8843, 0.9136], ["O", 0.0453, 0.109, 0.5719], ["O", 0.5765, 0.4914, 0.4895], ["O", 0.7602, 0.4653, 0.5559], ["O", 0.6911, 0.0075, 0.9563], ["O", 0.7178, 0.3743, 0.7709], ["Y", 0.5594, 0.7488, 0.8114], ["O", 0.6291, 0.7402, 0.8703], ["O", 0.0485, 0.0039, 0.4903], ["O", 0.6098, 0.1271, 0.4578], ["O", 0.2598, 0.5399, 0.8263], ["Hf", 0.8856, 0.807, 0.6522], ["O", 0.2168, 0.3179, 0.7978], ["O", 0.351, 0.4117, 0.4697], ["O", 0.5619, 0.7365, 0.9496], ["Y", 0.7585, 0.079, 0.6735], ["O", 0.4507, 0.1751, 0.7225], ["Y", 0.1584, 0.9859, 0.6126], ["Hf", 0.6506, 0.5616, 0.6565], ["Hf", 0.9328, 0.4724, 0.5445], ["O", 0.5847, 0.5387, 0.6043], ["O", 0.2346, 0.3077, 0.7196], ["Hf", 0.3377, 0.2492, 0.7617], ["O", 0.3208, 0.0585, 0.641], ["O", 0.3841, 0.3924, 0.9933], ["O", 0.8603, 0.1607, 0.6194], ["Hf", 0.0926, 0.3655, 0.7516], ["Y", 0.9419, 0.5074, 0.6838], ["O", 0.2187, 0.8871, 0.8394], ["Y", 0.1348, 0.6776, 0.6106], ["Y", 0.559, 0.0388, 0.7518], ["O", 0.1057, 0.99, 0.787], ["O", 0.507, 0.5637, 0.8179], ["O", 0.4559, 0.2617, 0.85], ["O", 0.8844, 0.9059, 0.975], ["Y", 0.8212, 0.8099, 0.7542], ["O", 0.2786, 0.0865, 0.8757], ["O", 0.1629, 0.757, 0.7779], ["O", 0.7349, 0.7154, 0.6689], ["O", 0.6851, 0.932, 0.7136], ["Hf", 0.0042, 0.1152, 0.8178], ["Hf", 0.5519, 0.2802, 0.6885], ["O", 0.5887, 0.0892, 0.8156], ["O", 0.7367, 0.5182, 0.9491], ["Y", 0.4168, 0.6459, 0.6049], ["Hf", 0.0387, 0.2368, 0.6195], ["Hf", 0.1244, 0.3948, 0.8482], ["O", 0.9732, 0.6636, 0.6461], ["O", 0.0188, 0.005, 0.8674], ["Hf", 0.5824, 0.7967, 0.6993], ["O", 0.7572, 0.9751, 0.8792], ["O", 0.5072, 0.8028, 0.574], ["Hf", 0.5939, 0.9279, 0.5968], ["Hf", 0.3501, 0.3734, 0.9327], ["O", 0.248, 0.0033, 0.5522], ["O", 0.8379, 0.1697, 0.8092], ["O", 0.7058, 0.4436, 0.8769], ["O", 0.4798, 0.9764, 0.4961], ["Y", 0.2521, 0.5887, 0.5199], ["O", 0.0553, 0.3692, 0.6573], ["O", 0.8825, 0.1298, 0.7144], ["O", 0.9288, 0.368, 0.7313], ["O", 0.2697, 0.3846, 0.8767], ["Y", 0.3933, 0.1968, 0.6028], ["O", 0.9465, 0.3399, 0.58], ["O", 0.4394, 0.3757, 0.7761], ["O", 0.1914, 0.0041, 0.9464], ["O", 0.706, 0.9956, 0.5556], ["O", 0.0666, 0.5711, 0.5601], ["O", 0.9291, 0.8868, 0.7018], ["O", 0.6309, 0.6936, 0.7492], ["Y", 0.2423, 0.3929, 0.6571], ["Hf", 0.3487, 0.9301, 0.6753], ["O", 0.3834, 0.7994, 0.8029], ["Y", 0.6111, 0.5868, 0.9069], ["O", 0.0734, 0.0994, 0.6562], ["Hf", 0.8208, 0.2525, 0.7542], ["Y", 0.8566, 0.4026, 0.9127], ["Hf", 0.7468, 0.0181, 0.8243], ["O", 0.5529, 0.2969, 0.5626], ["Y", 0.6009, 0.1236, 0.5241], ["Y", 0.8487, 0.0684, 0.9279], ["Y", 0.5932, 0.4936, 0.7634], ["Hf", 0.1473, 0.1409, 0.9133], ["O", 0.5115, 0.6688, 0.6675], ["O", 0.6775, 0.891, 0.7934], ["O", 0.2444, 0.8373, 0.6435], ["O", 0.2047, 0.2268, 0.4937], ["O", 0.2724, 0.7194, 0.568], ["O", 0.4727, 0.9654, 0.8814], ["Hf", 0.2601, 0.7088, 0.8347], ["O", 0.7461, 0.2296, 0.5095], ["Y", 0.0433, 0.0423, 0.7183]]}, "definitions": "The barrier for holes is the channel's valence edge less the insulator's, and that for electrons is the insulator's conduction edge less the channel's. By our own rule, the glass's valence edge passes over one filled level for every 20 anions, which in oxides usually puts it 0.2 to 0.7 eV under the highest, and with nitrogen can put it further. Its conduction edge passes over up to as many empty levels that are spread over fewer than ten atoms.", "run_times": ["r²SCAN and HSE06 on the channel's crystal in our DFT code (8 atoms): 91 s on 16 vCPUs (AMD EPYC).", "melt, quench and vibrations of the glass with PET-MAD, 6 runs (99 atoms): 831 to 927 s each on 4 vCPUs (Intel Xeon).", "r²SCAN relaxation of the glass in our DFT code, 6 runs (99 atoms): 112 to 301 s each on 16 vCPUs (AMD EPYC, Intel Xeon).", "levels of the glass in our DFT code, once with HSE06 and twice with dielectric-dependent PBE0, 6 runs (99 atoms): 342 to 863 s each on 16 vCPUs (AMD EPYC, Intel Xeon).", "melt and quench of the insulator on the channel with PET-MAD, 10 runs (232 atoms): 831 to 1,155 s each on 16 vCPUs (Intel Xeon).", "r²SCAN relaxation of the stack in our DFT code, 10 runs (232 atoms): 315 to 903 s each on 16 vCPUs (AMD EPYC, Intel Xeon)."]}